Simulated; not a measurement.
{"formula": "Mo3Al8", "space_group": "C2/m", "property": "core-level binding energy in X-ray photoemission", "of": {"line": "Al 2p3/2"}, "method": {"name": "HSE06 without the valence electrons' spin–orbit coupling, with a core electron taken out of one atom in a supercell of 55 atoms, and the valence electrons relaxed (ΔSCF)", "program": "The DFT code for the core holes in HSE06, with its own PAW data, and the DFT code for the rest", "known_error": "In our tests without moments, this calculation in HSE06 missed 25 measured lines of B to Ti by 0.45 eV on average, mostly on the low side. None of those tests took the electron out of a crystal that is treated as having no gap, as is done here."}, "notes": ["The sites of Al are numbered as the structure lists them, and a value without a site is the mean over its atoms.", "The energies are the calculation's own, with no measured line to set their scale. In the supercell, the DFT code's search for a lower state of the electrons was off. Satellites, vibrations and surfaces are left out."], "caution": "The crystal's structure or ground state is in some doubt; see the notes after the results.", "values": {"binding_energy_from_the_fermi_level_eV": 72.33, "binding_energy_from_the_fermi_level_by_site_eV": {"Al1": 72.22, "Al2": 72.38, "Al3": 72.21, "Al4": 72.51}, "counted_from": "the Fermi level"}, "structure": {"cell": {"a": 9.174, "b": 3.632, "c": 10.027, "beta": 100.9}, "sites": [["Mo", "2a", 0, 0, 0], ["Mo", "4i", 0.0947, 0, 0.6595], ["Al", "4i", 0.1865, 0, 0.2777], ["Al", "4i", 0.2723, 0, 0.9098], ["Al", "4i", 0.3681, 0, 0.5418], ["Al", "4i", 0.4604, 0, 0.1795]], "relaxed_in": "r²SCAN", "starting_structure": "a calculated one from the Materials Project"}, "ground_state": {"method": "r²SCAN", "program": "dft", "energy_above_hull_meV_per_atom": 0, "magnetic_order": "none"}, "notes_on_the_results": {"notes": ["The same calculation in plain r²SCAN gives a mean of 73.95 eV. Part of that difference is the core's own, and alike in all of the element's crystals.", "In rigid bands the hole's electron would lie 0.47 eV above the Fermi level on average, so it was taken out of the supercell. The charged supercell's potential is aligned by the far atoms, with no other correction for its images. The crystal may not screen that charge fully, which would leave the energy a little too low. We haven't tested the supercell's size in HSE06. In HSE06 its levels on this calculation's k-points leave a gap of 0.2 eV. The Fermi level's place within it is set by the smearing, so an energy that is counted from it is uncertain by up to that much.", "With the hole, the DFT code held the valence electrons' net moment at zero.", "The remaining notes are on the crystal's structure and ground state.", "The ground state's bands, in r²SCAN, touch or overlap only slightly, and that functional can close a real gap."]}, "run_times": {"this_property": ["HSE06 single point (11 atoms, 180 k-points): 33 s on 16 vCPUs (AMD EPYC).", "r²SCAN single point (11 atoms, 180 k-points): 6 s on 4 vCPUs (AMD EPYC).", "HSE06 ΔSCF core-level binding energy from a ground state and a spin-polarised core-hole run, 4 runs (55 atoms, 36 k-points): 6.5 to 20 min each on 16 vCPUs (Intel Xeon), summing to 52 min.", "r²SCAN ΔSCF core-level binding energy from a ground state and a spin-polarised core-hole run, 4 runs (55 atoms, 36 k-points): 82 s to 3.2 min each on 16 vCPUs (Intel Xeon), summing to 10 min.", "Together these used 17 vCPU-hours."]}}